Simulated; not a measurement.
{"formula": "PtSc6O12", "space_group": "R-3", "property": "orbital make-up of the electronic states", "method": {"name": "r²SCAN, with Löwdin's projections of the states", "program": "our DFT code", "known_error": "In our tests on 61 crystals, our DFT code and VASP agreed within 0.05 eV on a centre and 1 point on a share nine times in ten, but another choice of orbitals often changes a share by 10 to 60% of itself, and typically moves a centre by 0.1 eV, or by 0.3 for an early metal's d and 0.7 for a metal's p."}, "notes": ["Our DFT code projects the states on free atoms' orbitals, made orthogonal by Löwdin's method, and our own script averages over energy, so counts and shares are approximate.", "A shell's centre is the mean energy of the middle 80% of its filled states, over all its element's atoms, and its marks are the means around their 10% and 90% points. Its count includes its share of the bonds, so a formally empty shell has one too.", "What a shell has below the lowest energy that is counted, as in the 2s bands of N, O and F, is left out, so its count can be short.", "Energies are from the Fermi level, and states are counted down to −12 eV. A shell may have gaps between its marks, so its centre is a mean and needn't be a level. Weight in a distant band can pull a mark far out, and the centre too.", "Densities of states are of both spins, and are converged to about 5%, except beside narrow peaks and in dips. Those at the Fermi level are averaged over about 0.1 eV, so beside a steep edge they take in its tail.", "The rest of the states lies in shells that aren't named, such as most elements' outer s, or in no orbital, as between the atoms. Most metals' empty p shells aren't projected on, so their neighbours' counts and shares take in part of that weight.", "The d shell of Sc is wide enough to take in part of the neighbours' states, so its weight in the filled states and at the Fermi level can be too high.", "These states are calculated without spin–orbit coupling, which would split Pt 5d.", "The remaining notes are on the crystal's structure and ground state.", "The ground state's two gaps alone don't show whether spin–orbit coupling has inverted the bands.", "Without a U, r²SCAN can turn an insulating oxide or halide with moments into a metal.", "r²SCAN can give a metal moments that are too large, or that the real one lacks, and can choose the wrong order."], "caution": "The crystal's structure or ground state is in some doubt; see the notes after the results.", "structure": {"cell": {"a": 9.249, "c": 8.728}, "sites": [["Pt", "3a", 0, 0, 0], ["Sc", "18f", 0.0341, 0.2491, 0.6408], ["O", "18f", 0.0268, 0.1909, 0.8818], ["O", "18f", 0.0256, 0.2174, 0.3954]], "relaxed_in": "r²SCAN", "starting_structure": "a calculated one from the Alexandria database"}, "values": {"filled_shells": {"Pt 5d": {"electrons_per_atom": 7.1, "centre_eV": -5.02, "lower_mark_eV": -6.6, "upper_mark_eV": -0.6}, "Sc 3d": {"electrons_per_atom": 1.2, "centre_eV": -2.84, "lower_mark_eV": -4.5, "upper_mark_eV": -1.2}, "O 2p": {"electrons_per_atom": 4.9, "centre_eV": -2.45, "lower_mark_eV": -4.9, "upper_mark_eV": -0.8}}, "states_at_the_fermi_level_per_eV_per_atom": 0.18, "mean_states_per_eV_per_atom_in_ranges_from_the_fermi_level": {"−1.5 to 0 eV": 0.66, "−0.3 to 0 eV": 0.19, "0 to 0.3 eV": 0.24, "0 to 1.5 eV": 0.071}, "shares_at_the_fermi_level_percent": {"O 2p": 64, "Pt 5d": 29, "Sc 3d": 4, "the rest": 3}, "states_at_the_fermi_level_per_eV_per_atom_of_its_element": {"Pt 5d": 1.01, "Sc 3d": 0.024, "O 2p": 0.18}}, "ground_state": {"method": "r²SCAN", "program": "our DFT code", "energy_above_hull_meV_per_atom": 73, "magnetic_order": "ferromagnetic"}, "notes_on_the_results": {"notes": ["Within 1.5 eV of the Fermi level the density of states, per eV and atom and averaged over about 0.1 eV, is highest (1.08) at the lower end of that range. Within 1.5 eV of the Fermi level it is lowest (0.000) at the upper end of that range.", "The remaining notes are on the crystal's structure and ground state.", "The moments vanish in a run with spin–orbit coupling, so the magnetic order that is given may exist only without it."]}, "run_times": {"this_property": ["Our DFT code, r²SCAN single point with density of states (19 atoms, 6×6×6 k-mesh, 11×11×11 k-mesh for the density of states, spin-polarised): 71 s on 16 vCPUs (AMD EPYC)."]}}